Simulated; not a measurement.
{"material": "amorphous SiO₂/largely crystalline HfO₂ with an oxide layer of 50% Ag and 50% Lu, at 10.9×10¹⁴ cations/cm²", "family": "thinner and thicker dipole layers between amorphous silica and largely crystalline hafnia", "design": {"dopant": "Lu", "codopant": "Ag", "share": 50, "cations": 12}, "added_cations_1e14_per_cm2": {"Ag": 5.44, "Lu": 5.44}, "method": "Learned potentials made this structure. NEP89 quenched the two films, and PET-MAD relaxed them, and then, with every mass set to 25 u, melted the middle of the stack at 5000 K, held it at 3200 K for 4.5 ps, cooled it to 1400 K in 9 ps and then to 100 K, and relaxed it. r²SCAN at 500 eV (PAW, Γ point, dipole correction) then relaxed it for up to 12 steps, towards 0.12 eV/Å. Atoms tagged 0 stayed where the potentials put them, and those tagged 2 moved as one body. The undoped stacks' and crystalline oxides' values were calculated beforehand in the DFT code, with the same PAW files. A threshold shift is the vacuum step of a blank, which is the same stack with a layer of HfO₂, less this stack's. The blank's layer has as many cations as this one. What HSE06 adds to the blank is taken from a blank with eight. No cell was tested for whether bonds still join the silica to the hafnia.", "check_against_measurements": "At this dose the method failed its check. With La, Al and Y, mean shifts from the blank were 0.37 V off, where predicting no shift gives 0.29, though the three came out in the measured order. From the stack with no layer, which wasn't the check's zero, they were 0.20 V off. The measured values were interpolated or scaled from other doses, and the other elements and quantities are unchecked at this one. No measured shift was compared for Ag. No measured shift was compared for Lu.", "limits": "There is no silicon channel, gate metal or fixed charge, and the layer was put at the interface by hand. The potentials have no explicit long-range electrostatics. PET-MAD's energies favour large dipoles more than r²SCAN's do, so it probably exaggerates differences between layers. The slab's free faces can set its gap. The melt's height is fixed by an assumed volume for each oxide, which the added thickness mostly repeats.", "note": "This is one small glass. Its step scatters from glass to glass by 0.6 to 1.2 V, depending on the layer, so only the mean of many is a prediction. A state's shares are as the DFT code divides it among the atoms, and another division would give other shares.", "zero_of_the_shifts": "The blank only adds HfO₂ to HfO₂, which should shift nothing, yet its vacuum step lies 0.41 ± 0.05 V from that of the stack with no layer, for an unknown cause. So the zero of these shifts is unsure by about that much, and those from the blank were mostly more negative than the measured ones.", "threshold_shift_of_all_cells_V": {"mean": -1.001, "standard_error": 0.092, "cells": 122, "mean_from_the_stack_with_no_layer": -0.573}, "r2SCAN": {"vacuum_step_hafnia_less_silica_eV": -1.403, "slab_gap_eV": 1.875, "highest_filled_state_shares": {"O": 0.47, "Si": 0.0, "Hf": 0.03, "Lu": 0.01, "Ag": 0.49}, "lowest_empty_state_shares": {"O": 0.36, "Si": 0.01, "Hf": 0.04, "Lu": 0.02, "Ag": 0.58}, "threshold_shift_V": -0.52, "largest_force_left_eV_per_angstrom": 0.102, "dopants": {"Ag": {"effective_coordination_number": 3.15, "oxygen_bond_angstrom": 2.298, "share_of_its_oxygens_on_Si": 0.28, "share_of_its_oxygens_on_Hf": 0.67}, "Lu": {"effective_coordination_number": 5.26, "oxygen_bond_angstrom": 2.194, "share_of_its_oxygens_on_Si": 0.43, "share_of_its_oxygens_on_Hf": 0.68}}, "Si_O_Si_bridges": 43, "oxygens_on_one_Si": 10, "O_O_bonds": 0}, "structure_from_the_learned_potentials": {"cell_angstrom": [10.5, 10.5, 30.0], "elements": "O O O O O O Si O Si Si Si O O O O O Si Si Si O O O O O O Si Si Si O O O Si O O O O Si O O O O Si O O O O Si Si O O Si Si O O Si O O O O O Si Si Si Si O O O Si O O O Si O O Hf O O Hf Hf Hf O O O Hf O O O O Hf O O O Hf O O Hf O O O O Hf O Hf O O Hf O O O O O O Hf Hf Hf O Hf Hf O O O Hf Hf O Hf O O O Hf O Hf O O O O O O O O Hf Hf O O Hf Lu O Lu Ag O Lu Ag Ag O O O O O O Ag Lu O O O Lu O Lu Ag Ag", "tags": "010001100100101110101101100111011110100001101111011100001100000110101010222211121121122122122121222111221222211122111111122211121211212121222211111111111111111111111111", "positions_angstrom": [[2.609, 7.785, 8.282], [6.66, 6.618, 12.33], [5.663, 5.964, 8.499], [4.306, 8.141, 6.334], [8.296, 1.01, 6.17], [9.946, 0.406, 10.864], [9.498, 4.109, 11.32], [8.242, 5.737, 7.494], [5.286, 4.387, 8.433], [7.801, 6.544, 11.242], [10.488, 8.053, 6.448], [6.395, 3.799, 7.423], [2.12, 3.816, 14.189], [2.153, 3.563, 5.714], [5.144, 3.83, 9.936], [1.186, 9.521, 9.628], [3.159, 4.326, 13.064], [8.825, 5.439, 6.007], [1.263, 7.986, 9.169], [3.838, 4.085, 7.771], [4.212, 1.475, 9.78], [2.619, 5.643, 12.236], [0.274, 1.742, 6.004], [9.021, 3.074, 12.416], [8.786, 4.667, 14.523], [6.728, 1.001, 6.5], [0.624, 3.317, 6.248], [9.68, 7.841, 13.259], [7.612, 7.147, 9.757], [1.364, 1.544, 9.324], [6.477, 1.127, 8.128], [5.435, 0.484, 9.236], [10.237, 3.421, 10.09], [6.287, 0.179, 10.592], [4.448, 5.008, 13.801], [6.797, 8.0, 7.518], [1.07, 3.127, 9.241], [1.538, 8.068, 5.93], [9.853, 0.628, 8.198], [2.889, 5.972, 6.258], [6.051, 10.086, 6.077], [1.172, 6.256, 11.945], [2.453, 3.668, 9.875], [4.785, 4.361, 5.354], [0.702, 7.151, 13.301], [3.658, 3.163, 12.022], [3.842, 2.959, 10.415], [0.296, 0.358, 9.497], [9.567, 6.902, 5.71], [8.26, 5.017, 10.882], [6.492, 0.284, 12.211], [9.709, 0.385, 12.458], [9.976, 4.324, 5.678], [4.895, 9.647, 8.398], [7.15, 6.618, 8.311], [6.222, 2.207, 5.517], [0.161, 4.988, 12.067], [1.172, 7.034, 10.509], [7.487, 4.775, 5.245], [0.604, 3.731, 7.802], [3.409, 4.463, 6.237], [5.507, 8.925, 7.08], [6.265, 3.812, 5.803], [5.144, 4.776, 15.224], [5.837, 1.542, 12.987], [0.049, 7.833, 8.099], [6.022, 9.44, 12.931], [2.859, 7.511, 6.698], [9.969, 9.426, 13.203], [9.984, 9.557, 6.099], [0.226, 1.295, 13.31], [9.77, 0.587, 6.591], [8.888, 3.575, 22.741], [1.895, 8.826, 22.748], [7.138, 10.239, 23.227], [3.638, 1.18, 24.755], [0.162, 4.679, 21.059], [3.632, 1.043, 19.195], [1.807, 3.423, 20.567], [5.39, 2.326, 24.329], [4.155, 4.491, 16.478], [3.52, 4.882, 21.048], [3.643, 8.871, 24.707], [0.13, 0.687, 19.315], [5.079, 4.818, 18.912], [1.891, 6.104, 22.939], [7.141, 6.43, 24.751], [9.531, 4.035, 18.782], [7.14, 4.989, 23.225], [1.89, 3.576, 22.744], [0.264, 3.463, 16.377], [5.393, 3.573, 22.742], [3.639, 10.238, 23.23], [9.1, 6.901, 20.193], [8.89, 8.824, 22.745], [9.051, 3.308, 20.574], [0.141, 6.43, 24.753], [5.388, 0.852, 22.941], [7.14, 1.181, 24.751], [3.989, 7.661, 20.295], [3.396, 6.132, 19.092], [6.888, 8.215, 19.414], [8.889, 2.327, 24.326], [3.641, 3.621, 24.701], [3.677, 10.133, 21.092], [1.892, 7.575, 24.331], [1.89, 0.853, 22.94], [0.139, 1.181, 24.753], [3.642, 6.428, 24.751], [5.622, 2.254, 19.332], [7.18, 4.281, 20.991], [7.53, 4.292, 17.19], [0.14, 10.24, 23.229], [3.64, 4.989, 23.225], [8.703, 8.736, 20.552], [1.988, 4.656, 18.804], [5.221, 3.682, 20.629], [8.262, 5.753, 15.961], [0.242, 2.081, 20.89], [9.118, 9.644, 18.818], [5.116, 10.141, 18.863], [5.391, 7.576, 24.327], [1.89, 2.326, 24.329], [0.139, 8.872, 24.704], [5.436, 9.052, 20.546], [3.548, 2.337, 20.748], [2.01, 10.104, 19.093], [8.89, 0.85, 22.939], [2.089, 8.801, 20.614], [5.388, 8.824, 22.742], [9.033, 2.57, 17.228], [7.154, 10.017, 21.169], [5.391, 6.101, 22.936], [1.763, 2.115, 18.859], [7.138, 8.872, 24.701], [8.093, 0.596, 12.622], [7.14, 3.623, 24.703], [7.047, 1.582, 17.165], [0.137, 3.623, 24.7], [0.14, 4.991, 23.226], [8.891, 7.576, 24.33], [8.891, 6.103, 22.939], [0.145, 9.717, 20.965], [5.704, 3.1, 17.461], [2.265, 3.381, 17.038], [8.642, 7.509, 14.48], [7.438, 2.746, 13.796], [7.22, 5.954, 19.053], [9.1, 7.372, 11.833], [10.487, 3.296, 14.209], [10.189, 8.704, 17.025], [5.713, 0.482, 15.078], [6.459, 9.055, 16.105], [10.295, 0.875, 17.305], [6.198, 6.048, 15.414], [8.789, 1.741, 19.29], [5.971, 3.377, 15.256], [3.942, 1.96, 17.358], [4.667, 8.14, 16.741], [7.064, 10.047, 17.902], [1.59, 7.118, 19.76], [9.809, 6.538, 17.001], [8.802, 2.121, 15.222], [10.484, 5.91, 19.018], [3.047, 7.0, 17.345], [6.504, 7.812, 14.051], [1.636, 6.938, 15.683], [0.098, 0.286, 15.296]]}, "structure_after_r2SCAN": {"cell_angstrom": [10.5, 10.5, 30.0], "elements": "O O O O O O Si O Si Si Si O O O O O Si Si Si O O O O O O Si Si Si O O O Si O O O O Si O O O O Si O O O O Si Si O O Si Si O O Si O O O O O Si Si Si Si O O O Si O O O Si O O Hf O O Hf Hf Hf O O O Hf O O O O Hf O O O Hf O O Hf O O O O Hf O Hf O O Hf O O O O O O Hf Hf Hf O Hf Hf O O O Hf Hf O Hf O O O Hf O Hf O O O O O O O O Hf Hf O O Hf Lu O Lu Ag O Lu Ag Ag O O O O O O Ag Lu O O O Lu O Lu Ag Ag", "tags": "010001100100101110101101100111011110100001101111011100001100000110101010222211121121122122122121222111221222211122111111122211121211212121222211111111111111111111111111", "positions_angstrom": [[2.609, 7.785, 8.282], [6.828, 6.617, 12.329], [5.663, 5.964, 8.499], [4.306, 8.141, 6.334], [8.296, 1.01, 6.17], [9.881, 0.372, 10.752], [9.506, 4.042, 11.22], [8.242, 5.737, 7.494], [5.286, 4.387, 8.433], [7.908, 6.549, 11.19], [10.488, 8.053, 6.448], [6.395, 3.799, 7.423], [2.343, 3.687, 14.17], [2.153, 3.563, 5.714], [5.184, 3.8, 9.921], [1.185, 9.476, 9.664], [3.304, 4.289, 13.018], [8.825, 5.439, 6.007], [1.266, 7.956, 9.161], [3.838, 4.085, 7.771], [4.254, 1.43, 9.789], [2.664, 5.519, 12.149], [0.274, 1.742, 6.004], [8.975, 2.953, 12.228], [8.904, 4.576, 14.268], [6.728, 1.001, 6.5], [0.624, 3.317, 6.248], [9.83, 7.815, 13.143], [7.625, 7.18, 9.737], [1.419, 1.48, 9.25], [6.477, 1.127, 8.128], [5.471, 0.452, 9.236], [10.282, 3.331, 10.038], [6.356, 0.116, 10.554], [4.513, 5.125, 13.727], [6.797, 8.0, 7.518], [1.12, 3.066, 9.205], [1.538, 8.068, 5.93], [9.853, 0.628, 8.198], [2.889, 5.972, 6.258], [6.051, 10.086, 6.077], [1.226, 6.135, 11.852], [2.49, 3.595, 9.886], [4.785, 4.361, 5.354], [0.823, 7.071, 13.191], [3.79, 3.11, 12.011], [3.901, 2.911, 10.403], [0.318, 0.323, 9.458], [9.567, 6.902, 5.71], [8.359, 5.04, 10.757], [6.52, 0.196, 12.177], [9.765, 0.354, 12.346], [9.976, 4.324, 5.678], [4.895, 9.647, 8.398], [7.15, 6.618, 8.311], [6.222, 2.207, 5.517], [0.203, 4.872, 12.016], [1.211, 6.919, 10.432], [7.487, 4.775, 5.245], [0.604, 3.731, 7.802], [3.409, 4.463, 6.237], [5.507, 8.925, 7.08], [6.265, 3.812, 5.803], [5.264, 4.857, 15.115], [5.906, 1.486, 12.915], [0.049, 7.833, 8.099], [5.938, 9.387, 12.872], [2.859, 7.511, 6.698], [10.178, 9.395, 13.08], [9.984, 9.557, 6.099], [0.367, 1.281, 13.05], [9.77, 0.587, 6.591], [9.238, 3.237, 22.346], [2.245, 8.488, 22.352], [7.488, 9.902, 22.831], [3.988, 0.842, 24.36], [0.512, 4.378, 20.68], [3.973, 0.792, 18.795], [2.163, 3.166, 20.172], [5.74, 1.989, 23.934], [4.289, 4.53, 16.383], [3.845, 4.555, 20.663], [3.994, 8.533, 24.311], [0.513, 0.42, 18.927], [5.463, 4.557, 18.588], [2.241, 5.766, 22.543], [7.491, 6.093, 24.355], [9.795, 3.784, 18.482], [7.49, 4.652, 22.83], [2.241, 3.238, 22.348], [0.47, 3.385, 16.101], [5.743, 3.235, 22.347], [3.989, 9.901, 22.834], [9.49, 6.649, 19.852], [9.24, 8.486, 22.349], [9.37, 2.985, 20.225], [0.492, 6.092, 24.357], [5.739, 0.515, 22.545], [7.49, 0.843, 24.356], [4.37, 7.34, 19.774], [3.74, 5.88, 18.486], [7.285, 7.982, 19.025], [9.239, 1.99, 23.931], [3.991, 3.284, 24.305], [4.024, 9.797, 20.702], [2.242, 7.237, 23.935], [2.24, 0.516, 22.544], [0.49, 0.844, 24.358], [3.992, 6.091, 24.356], [5.905, 1.969, 18.951], [7.513, 3.978, 20.627], [7.796, 4.134, 16.904], [0.49, 9.903, 22.834], [3.99, 4.652, 22.829], [9.082, 8.474, 20.169], [2.312, 4.407, 18.384], [5.536, 3.396, 20.27], [8.461, 5.654, 15.727], [0.586, 1.788, 20.474], [9.536, 9.411, 18.442], [5.461, 9.886, 18.506], [5.741, 7.238, 23.931], [2.24, 1.989, 23.933], [0.489, 8.534, 24.309], [5.782, 8.724, 20.143], [3.872, 2.021, 20.378], [2.359, 9.837, 18.7], [9.24, 0.513, 22.543], [2.449, 8.494, 20.196], [5.738, 8.486, 22.346], [9.316, 2.417, 16.945], [7.501, 9.735, 20.769], [5.741, 5.764, 22.541], [2.132, 1.867, 18.461], [7.488, 8.535, 24.306], [8.143, 0.399, 12.619], [7.49, 3.286, 24.307], [7.337, 1.509, 16.783], [0.487, 3.285, 24.304], [0.49, 4.653, 22.83], [9.241, 7.238, 23.934], [9.241, 5.765, 22.543], [0.523, 9.43, 20.586], [5.993, 2.962, 17.148], [2.499, 3.137, 16.589], [8.826, 7.482, 14.369], [7.543, 2.61, 13.727], [7.559, 5.75, 18.724], [9.241, 7.371, 11.717], [10.634, 3.227, 13.972], [10.505, 8.395, 16.68], [5.341, 0.43, 15.031], [6.804, 9.125, 15.893], [10.631, 0.779, 16.966], [6.36, 6.06, 15.34], [9.032, 1.435, 18.932], [6.036, 3.43, 15.034], [4.275, 1.728, 16.899], [4.916, 8.345, 16.482], [7.483, 10.061, 17.691], [1.973, 6.836, 19.291], [10.07, 6.262, 16.71], [9.091, 2.001, 14.951], [10.825, 5.626, 18.652], [3.362, 7.021, 16.916], [6.656, 7.87, 14.034], [2.006, 6.972, 15.25], [0.286, 0.006, 15.028]]}, "run_times": ["melt and quench of 2 cells with the learned potential PET-MAD, 64 runs (168 atoms): 2,308 to 5,326 s each on 4 vCPUs (AMD EPYC, Intel Xeon).", "r²SCAN relaxation, 125 runs (168 atoms): 147 to 1,434 s each on 16 vCPUs (AMD EPYC, Intel Xeon).", "HSE06 single point, 4 runs (168 atoms): 546 to 1,213 s each on 16 vCPUs (AMD EPYC, Intel Xeon)."]}